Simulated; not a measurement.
{"formula": "GaP", "space_group": "P6_3mc", "property": "point defect", "of": {"defect": "interstitial Ga"}, "method": {"name": "HSE06 supercell at one k-point, with the atoms held where r²SCAN left them after a search in PBEsol, and corrected for its size", "program": "VASP 6.6.1, with our DFT code for the band gap and the permittivities, and pydefect 0.10.1 for the correction", "known_error": "This sort of defect wasn't checked systematically, but donors' levels deeper than 0.1 eV were 0.3 eV from measured ones on average, and anion vacancies' 0.5 eV."}, "notes": ["Charges from +3 to +1 were calculated, in a supercell of 48 atoms whose images lie 10.0 Å apart. There, at one mean-value k-point, away from Γ, VASP relaxed ten defect structures with PBEsol, and then, with r²SCAN, the best at each charge that the defect held. A relaxation stops, often at its first step in the second functional, once it is predicted to gain under 4 meV more in the first or 8 meV in the second, and that gain is counted. One that runs out of steps may have up to 50 meV left. The size correction (after Kumagai and Oba) uses a static permittivity of 10.9 to 11.6 by axis.", "Only the nearest neighbours are listed, so longer bonds may be left out.", "A shallow level's depth isn't the hybrid's own, since the model takes its mass and permittivity from the study in r²SCAN.", "The remaining notes are on the crystal's structure and ground state.", "The gap in r²SCAN is typically 20 to 30% too narrow, by our tests."], "caution": "Some of these results are doubtful; see the notes after them.", "values": {"host_band_gap_eV": 2.17, "stable_charges": [1, 0], "further_charges_may_be_stable": true, "transition_levels": [{"charges": "+1/0", "above_valence_band_eV": 2.14, "below_conduction_band_eV": 0.02, "kind": "shallow donor"}]}, "structure": {"cell": {"a": 3.844, "c": 6.334}, "sites": [["Ga", "2b", "1/3", "2/3", 0], ["P", "2b", "1/3", "2/3", 0.3739]], "relaxed_in": "r²SCAN", "starting_structure": "a calculated one from the Open Quantum Materials Database"}, "ground_state": {"method": "r²SCAN", "program": "our DFT code", "energy_above_hull_meV_per_atom": 10, "magnetic_order": "none"}, "notes_on_the_results": {"notes": ["VASP then ran HSE06 on two of the defect's structures and on the perfect cell, with the atoms held. Those are the states that were stable in r²SCAN or might become so, and the hybrid hasn't tested any other charge. The valence-band top is the perfect cell's highest level, moved by r²SCAN's step from its k-point to the true top, and the gap of 2.2 eV is HSE06's by our DFT code.", "As the Fermi level rises through the gap, the defect's charge goes from +1 to 0. (+1/0) is shallow: no supercell had that charge, and a hydrogen-like model with a calculated band mass of 0.2 free-electron masses binds it by roughly 0.022 eV. No negative state was found to be stable in the gap.", "Counting from the valence-band top, the study from r²SCAN's energies, in the same gap, has (+1/0) shallow, about 0.022 eV from the conduction-band bottom by a hydrogen-like model.", "At a charge of +1, it has 6 P at 2.55 to 2.96 Å and 6 Ga at 2.65 to 3.09 Å.", "No run was made at a charge of 0, so a deeper state there isn't ruled out. No run was made at a negative charge, since the search stops where PBEsol shows no level of the defect's own for more electrons, so such a state isn't ruled out.", "The remaining notes are on the crystal's structure and ground state.", "The crystal lies 10 meV per atom above another structure of this formula, a measured one (COD 9008846) in space group F-43m."]}, "run_times": {"this_property": ["Our DFT code, r²SCAN single point (4 atoms, 144 k-points): 5 s on 4 vCPUs (Intel Xeon Platinum 8375C).", "Our DFT code, HSE06 single point with band energies (4 atoms, 144 k-points, bands at 2 k-points): 13 s on 16 vCPUs (AMD EPYC).", "Our DFT code, r²SCAN single point with band energies (4 atoms, 320 k-points, bands at 4 k-points): 5 s on 4 vCPUs (AMD EPYC).", "Our DFT code, r²SCAN DFPT Γ-point phonons, permittivity and Born charges with their ground state (4 atoms, 245 k-points, 600-point k-mesh for the density and further k-points of its own for the field's response): 34 s on 4 vCPUs (AMD EPYC).", "pydefect, finite-size charge corrections, 15 runs: 2 to 3 s each on 4 vCPUs (AMD EPYC), summing to 34 s.", "Its runs, timed or not, include those on the perfect crystal, and the semilocal search for the defect's structures."]}}